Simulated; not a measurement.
{"formula": "Li4FeN2", "space_group": "P-1", "property": "electric field gradients and quadrupole couplings", "method": {"name": "r²SCAN", "program": "dft", "known_error": "In our tests on 74 crystals, none a known magnet or with a U, 83 quadrupole couplings lay typically 10% from the measured ones, but small ones can be far off, and in four salts with nearly degenerate d orbitals Fe's Mössbauer splittings were mostly 1.6 to 3 times too large."}, "notes": ["The gradients are for atoms at rest. Vzz is the tensor's principal value of largest size. A coupling is the size of eQVzz/h, for the isotope's tabulated quadrupole moment Q (Stone, IAEA, INDC(NDS)-0833, 2021). A site's number counts its element's sites in the structure's order.", "The gradients are those of the magnetic state, whose order, uneven filling of the orbitals or slight distortion can give a site a gradient or an asymmetry that the structure's symmetry forbids. Where it makes a site's atoms differ, the largest is given. An NQR line leaves out the hyperfine field of that order, which would split it.", "The remaining notes are on the crystal's structure and ground state.", "r²SCAN can choose the wrong magnetic order, or give one to a crystal that really has none.", "r²SCAN puts the magnetic metals Cr, Fe and Co too low in energy beside many of their compounds, so this crystal's energy above the hull may be too high."], "caution": "Some of these results are doubtful; see the notes after them.", "structure": {"cell": {"a": 5.173, "b": 5.768, "c": 6.706, "alpha": 89.96, "beta": 69.53, "gamma": 65.23}, "sites": [["Li", "2i", 0.0342, 0.3664, 0.3607], ["Li", "2i", 0.0845, 0.3395, 0.8597], ["Li", "2i", 0.1728, 0.9319, 0.0874], ["Li", "2i", 0.2212, 0.8885, 0.5591], ["Fe", "2i", 0.4843, 0.5044, 0.1783], ["N", "2i", 0.0961, 0.725, 0.3462], ["N", "2i", 0.14, 0.7069, 0.8381]], "relaxed_in": "r²SCAN", "starting_structure": "a calculated one from the Materials Project"}, "values": {"sites": {"Li1": {"Vzz_1e21_V_per_m2": 0.32, "asymmetry": 0.42, "isotope": "7Li", "quadrupole_coupling_size_MHz": 0.308, "highest_NQR_line_MHz": 0.158}, "Li2": {"Vzz_1e21_V_per_m2": 0.29, "asymmetry": 0.11, "isotope": "7Li", "quadrupole_coupling_size_MHz": 0.282, "highest_NQR_line_MHz": 0.141}, "Li3": {"Vzz_1e21_V_per_m2": 0.29, "asymmetry": 0.89, "isotope": "7Li", "quadrupole_coupling_size_MHz": 0.279, "highest_NQR_line_MHz": 0.157}, "Li4": {"Vzz_1e21_V_per_m2": 0.33, "asymmetry": 0.12, "isotope": "7Li", "quadrupole_coupling_size_MHz": 0.315, "highest_NQR_line_MHz": 0.158}, "Fe": {"Vzz_1e21_V_per_m2": -16.7, "asymmetry": 0.52}, "N1": {"Vzz_1e21_V_per_m2": 1.21, "asymmetry": 0.67, "Vzz_axis": "at 74° to its shortest bond (to Fe)", "isotope": "14N", "quadrupole_coupling_size_MHz": 0.599, "highest_NQR_line_MHz": 0.548}, "N2": {"Vzz_1e21_V_per_m2": -1.55, "asymmetry": 0.46, "Vzz_axis": "towards a neighbouring Fe", "isotope": "14N", "quadrupole_coupling_size_MHz": 0.764, "highest_NQR_line_MHz": 0.661}}}, "ground_state": {"method": "r²SCAN", "program": "dft", "energy_above_hull_meV_per_atom": 103, "magnetic_order": "antiferromagnetic"}, "notes_on_the_results": {"notes": ["By Löwdin's projections, N1's p orbital along the axis of Vzz holds 1.57 electrons, and the two across it 1.57 each on average; N2's p orbital along the axis of Vzz holds 1.56 electrons, and the two across it 1.58 each on average. These counts move charge from anions to cations, so they compare only between sites with like neighbours, and to about 0.03 electron. In our tests an imbalance of under 0.2 electron followed the gradient poorly.", "Where the asymmetry is near 1, Vzz's sign and axis say little.", "The remaining notes are on the crystal's structure and ground state.", "The crystal's relaxation began in space group Immm with 7 atoms in the primitive cell, and didn't keep that symmetry.", "Against the structure on which the magnetic orders were first compared, the lowest one's relaxation strains the crystal by up to 9.1% and shifts atoms by up to 0.77 Å.", "Without a U, the gap in r²SCAN of a compound with moments on an open d shell can be several times too narrow."]}, "run_times": {"this_property": ["r²SCAN single point with electric field gradients (28 atoms, 120 k-points, spin-polarised): 32 s on 16 vCPUs (AMD EPYC).", "r²SCAN single point (28 atoms, 120 k-points, spin-polarised): 26 s on 16 vCPUs (AMD EPYC).", "Together these used 15 vCPU-minutes."]}}